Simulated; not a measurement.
{"formula": "La21Mn8C12Bi7", "space_group": "Fm-3m", "property": "Bader charges", "method": {"name": "r²SCAN, with Bader's analysis of the density", "program": "our DFT code", "known_error": "In our tests on over 100 crystals, our DFT code's and VASP's mean charges of an element differed by 0.01 e in the median, and by about 0.3 e at most, in perchlorates, where our DFT code's match a calculation with all the electrons."}, "notes": ["Sites are numbered by element in the order of the structure's list, and are given only where an element's atoms differ by 0.05 e or more.", "A range is over the atoms of one site, which the magnetic order or its distortion makes unlike.", "A Bader charge is not an oxidation state: in a salt it's usually smaller, and in an alloy it also counts how the atoms share the space.", "Our own script averages the atoms' charges, and gives any maximum of the density on a bond between two like atoms of a non-metal or metalloid to those atoms.", "Electrons between the atoms, as in an electride, count as an atom's unless the density has a maximum there.", "The values leave out spin–orbit coupling.", "The remaining notes are on the crystal's structure and ground state.", "r²SCAN can give a metal moments that are too large, or that the real one lacks, and can choose the wrong order."], "caution": "The crystal's structure or ground state is in some doubt; see the notes after the results.", "structure": {"cell": {"a": 16.755}, "sites": [["La", "4a", 0, 0, 0], ["La", "32f", 0.1383, 0.1383, 0.1383], ["La", "48i", 0.5, 0.1713, 0.1713], ["Mn", "32f", 0.306, 0.306, 0.306], ["C", "48g", 0.1046, 0.25, 0.25], ["Bi", "4b", 0.5, 0.5, 0.5], ["Bi", "24e", 0.2066, 0, 0]], "relaxed_in": "r²SCAN", "starting_structure": "a measured one from the Crystallography Open Database"}, "values": {"mean_charges_e": {"La": 1.44, "Mn": 0.45, "C": -1.79, "Bi": -1.76}, "charges_of_unlike_sites_e": {"La1": 1.38, "La2": 1.49, "La3": 1.41, "Mn": {"from": 0.43, "to": 0.52}}, "mean_basin_volumes_Å3": {"La": 25.1, "Mn": 14.4, "C": 16.1, "Bi": 48.7}}, "ground_state": {"method": "r²SCAN", "program": "our DFT code", "energy_above_hull_meV_per_atom": 0, "magnetic_order": "antiferromagnetic"}, "notes_on_the_results": {"notes": ["The remaining notes are on the crystal's structure and ground state.", "In its magnetic order, a distortion shifts atoms by up to 0.09 Å, which is averaged out in the structure that is given."]}, "run_times": {"this_property": ["Our DFT code, r²SCAN single point with Bader charges (48 atoms, 108 k-points, spin-polarised): 11 min on 16 vCPUs (AMD EPYC)."]}}